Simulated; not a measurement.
{"formula": "FeNi6Rh", "space_group": "P-6m2", "property": "optical response and colour of a metal", "method": {"name": "r²SCAN", "program": "dft", "known_error": "In our tests on 21 metals, its reflectance near 633 nm missed the measured one by 4 percentage points in the median, but by 19 to 28 in copper, TiN and AuAl₂, and in an earlier test by 38 in VN."}, "notes": ["The spectrum is that of independent particles, without local fields or spin–orbit coupling. The free electrons' damping isn't calculated, but taken as 0.1 eV. The transitions between bands are smeared by 0.1 eV, and their lifetimes, which would smooth peaks and dips, are left out.", "A reflectance is a flat surface's at normal incidence, and the colour is that of its mirror reflection in daylight. They and ε are means over polarisations. The film is free-standing and has that mean ε, and the sunlight is AM1.5G. The sphere is far smaller than the wavelength, and a value for a range is a mean over photon energy.", "These are the figures of the magnetic order that is given, and can change much with that order. The plasma energy and colour can be far off if the moments are false.", "The lowest plasmon is taken as the first energy at which ε₁ rises through zero with an ε₂ under 2, or under 5 if that zero is sharp.", "The remaining notes are on the crystal's structure and ground state.", "r²SCAN puts the magnetic metals Cr, Fe and Co too low in energy beside many of their compounds, so one that has been made can seem unstable, most of all where that element is among its competing phases.", "r²SCAN can give a metal moments that are too large, or that the real one lacks, and can choose the wrong order."], "caution": "The crystal's structure or ground state is in some doubt; see the notes after the results.", "values": {"unscreened_plasma_energy_of_free_electrons_eV": 5.33, "least_unscreened_plasma_energy_over_polarisations_eV": 5.18, "polarisation_of_plasmon_and_onset": "none, as they are those of the mean ε", "lowest_plasmon_eV": null, "interband_onset_eV": null, "reflectance_percent": {"450 nm": 66, "550 nm": 69, "633 nm": 68, "650 nm": 68}, "permittivity_at_633_nm": {"ε1": -12, "ε2": 32}, "interband_ε2": {"0.5 eV": 61, "0.75 eV": 39, "1 eV": 43, "1.25 eV": 47, "1.5 eV": 41, "2 eV": 31, "3 eV": 14, "5 eV": 5.2}, "plasmonic_quality_−ε1/ε2_at_633_nm": 0.37, "colour_CIELAB": {"L*": 87, "a*": -1, "b*": 2, "C*": 3}, "sunlight_absorbed_by_an_opaque_piece_percent": 30, "daylight_through_a_10_nm_film_percent": 14, "width_of_hyperbolic_range_eV": 0.0, "absorption_of_a_small_sphere_in_water_um2_per_um3": {"400 to 700 nm": 11, "700 to 1350 nm": 3.3}, "mean_interband_ε2_from_800_to_2500_nm": 44}, "structure": {"cell": {"a": 5.033, "c": 4.089}, "sites": [["Fe", "1a", 0, 0, 0], ["Ni", "3j", 0.5012, 0.4988, 0], ["Ni", "3k", 0.8302, 0.1698, 0.5], ["Rh", "1d", "1/3", "2/3", 0.5]], "relaxed_in": "r²SCAN", "starting_structure": "a calculated one from the Alexandria database"}, "ground_state": {"method": "r²SCAN", "program": "dft", "energy_above_hull_meV_per_atom": 31, "magnetic_order": "ferromagnetic"}, "notes_on_the_results": {"notes": ["The free electrons' plasma energy is 5.33 eV (5.4 across c and 5.2 along c). The mean ε₁ first rises through zero at 9.06 eV, but with an ε₂ of 2.4 that is too damped to count as a plasmon. With such a loss a zero counts only if its width is under a fifth of its energy, and this one's width is more than that energy. The mean ε has no plasmon up to 24 eV.", "The mean ε₂ of the transitions between bands is already over 1 at 0.3 eV, the lowest energy that is looked at, so no onset is given.", "The absorption of a small sphere of it in water has no strong, clear peak between 0.5 and 5 eV, but rises to 103 μm² per μm³ by 5 eV. The sphere's plasmon needs ε₁ near −3.5 and a small ε₂.", "The remaining notes are on the crystal's structure and ground state.", "The ground state leaves out spin–orbit coupling, which is strong on Rh, and can change or remove the moments, and with them the order and any gap."]}, "run_times": {"this_property": ["r²SCAN single point with independent-particle optics (8 atoms, 1,200 k-points, 148 bands, k·p interpolation between the k-points, spin-polarised): 9.7 min on 4 vCPUs (Intel Xeon)."]}}